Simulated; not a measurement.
{"series": "Adatoms on Ag(111) under 1.5% of biaxial compression", "what_changes": "the adatom", "about": "These values are gathered from the members' own records, and the series may have further members that aren't given here. A pair of members is compared in the methods that have both. The methods disagree on it if two put it in opposite orders, each by more than any stated margin, and it's otherwise too close to tell if one is within that margin. Signs are counted likewise. A percentage is null where the mean size is within the margin. Agreement between methods doesn't show that they're right.", "quantities": [{"quantity": "barrier for hopping, in the easiest direction, in eV", "methods_and_checks": ["Plane-wave PAW in the DFT code. Sites and paths were searched on a learned potential that was corrected to each member's first method, and were converged in every semilocal one, while any hybrid's values are single points. A barrier for hopping is the highest saddle on the lowest route that was found from the adatom's lowest site to a copy of it, less that site's energy. On flat faces, mostly of metals, r²SCAN+rVV10's barriers have a median error of 26% against 87 measurements, which misses our mark of 20%. No strained, capped, alloyed or partly covered metal was among them."], "members": [{"member": "Al", "r²SCAN+rVV10": 0.062, "PBEsol": 0.071, "RPBE": 0.048}, {"member": "Ti", "r²SCAN+rVV10": 0.021, "PBEsol": 0.021, "RPBE": 0.012}, {"member": "Mn", "r²SCAN+rVV10": 0.044, "PBEsol": 0.05, "RPBE": 0.038}, {"member": "Co", "r²SCAN+rVV10": 0.052, "PBEsol": 0.067, "RPBE": 0.044}, {"member": "Ni", "r²SCAN+rVV10": 0.067, "PBEsol": 0.068, "RPBE": 0.048}, {"member": "Cu", "r²SCAN+rVV10": 0.075, "PBEsol": 0.082, "RPBE": 0.068}, {"member": "Mo", "r²SCAN+rVV10": 0.03, "PBEsol": 0.033, "RPBE": 0.024}, {"member": "Ru", "r²SCAN+rVV10": 0.032, "PBEsol": 0.026, "RPBE": 0.011}, {"member": "Ag", "r²SCAN+rVV10": 0.054, "PBEsol": 0.06, "RPBE": 0.047}, {"member": "W", "r²SCAN+rVV10": 0.033, "PBEsol": 0.031, "RPBE": 0.024}, {"member": "Ir", "note": "Its own record lists a doubt.", "r²SCAN+rVV10": 0.029, "PBEsol": 0.067, "RPBE": 0.068}, {"member": "Pt", "r²SCAN+rVV10": 0.044, "PBEsol": 0.05, "RPBE": 0.036}, {"member": "Au", "r²SCAN+rVV10": 0.07, "PBEsol": 0.079, "RPBE": 0.07}], "agreement": {"margin": 0.02, "all methods": {"on_each_member's_sign": {"agree": 11, "disagree": 0, "too_close_to_tell": 2}, "on_each_pair's_order": {"agree": 28, "disagree": 2, "too_close_to_tell": 48}}, "PBEsol against r²SCAN+rVV10": {"on_each_member's_sign": {"agree": 13, "disagree": 0}, "on_each_pair's_order": {"agree": 29, "disagree": 0, "too_close_to_tell": 49}, "mean_difference": 0.00708, "mean_absolute_difference_as_percent_of_the_mean_size": 17.6, "mean_absolute_difference_in_changes_between_members_as_percent_of_their_mean_size": 51.0}, "RPBE against r²SCAN+rVV10": {"on_each_member's_sign": {"agree": 11, "disagree": 0, "too_close_to_tell": 2}, "on_each_pair's_order": {"agree": 29, "disagree": 2, "too_close_to_tell": 47}, "mean_difference": -0.00577, "mean_absolute_difference_as_percent_of_the_mean_size": 25.0, "mean_absolute_difference_in_changes_between_members_as_percent_of_their_mean_size": 61.3}}}, {"quantity": "adsorption energy, in eV", "methods_and_checks": ["Plane-wave PAW in the DFT code. Sites and paths were searched on a learned potential that was corrected to each member's first method, and were converged in every semilocal one, while any hybrid's values are single points. An adsorption energy is from the clean slab and the free atom, and is negative where the atom binds. Against 26 measured adsorption energies of metal atoms, nearly all on metals, r²SCAN+rVV10's median error is 26% (0.53 eV; always guessing the measured median gives 15%), and it binds too strongly in 21. That misses our mark of 10%."], "members": [{"member": "Al", "r²SCAN+rVV10": -2.603, "PBEsol": -2.859, "RPBE": -2.002}, {"member": "Ti", "r²SCAN+rVV10": -2.492, "PBEsol": -3.063, "RPBE": -2.096}, {"member": "Mn", "r²SCAN+rVV10": -1.957, "PBEsol": -2.25, "RPBE": -1.347}, {"member": "Co", "r²SCAN+rVV10": -2.533, "PBEsol": -2.75, "RPBE": -1.813}, {"member": "Ni", "r²SCAN+rVV10": -2.539, "PBEsol": -3.063, "RPBE": -2.012}, {"member": "Cu", "r²SCAN+rVV10": -2.679, "PBEsol": -2.713, "RPBE": -1.884}, {"member": "Mo", "r²SCAN+rVV10": -1.891, "PBEsol": -2.219, "RPBE": -1.384}, {"member": "Ru", "r²SCAN+rVV10": -2.614, "PBEsol": -3.034, "RPBE": -1.913}, {"member": "Ag", "r²SCAN+rVV10": -2.326, "PBEsol": -2.299, "RPBE": -1.479}, {"member": "W", "r²SCAN+rVV10": -2.288, "PBEsol": -2.695, "RPBE": -1.791}, {"member": "Ir", "note": "Its own record lists a doubt.", "r²SCAN+rVV10": -3.203, "PBEsol": -3.869, "RPBE": -2.59}, {"member": "Pt", "r²SCAN+rVV10": -3.996, "PBEsol": -4.218, "RPBE": -3.145}, {"member": "Au", "r²SCAN+rVV10": -3.006, "PBEsol": -2.911, "RPBE": -2.048}], "agreement": {"margin": 0.02, "all methods": {"on_each_member's_sign": {"agree": 13, "disagree": 0}, "on_each_pair's_order": {"agree": 59, "disagree": 17, "too_close_to_tell": 2}}, "PBEsol against r²SCAN+rVV10": {"on_each_member's_sign": {"agree": 13, "disagree": 0}, "on_each_pair's_order": {"agree": 60, "disagree": 14, "too_close_to_tell": 4}, "mean_difference": -0.294, "mean_absolute_difference_as_percent_of_the_mean_size": 11.9, "mean_absolute_difference_in_changes_between_members_as_percent_of_their_mean_size": 45.7}, "RPBE against r²SCAN+rVV10": {"on_each_member's_sign": {"agree": 13, "disagree": 0}, "on_each_pair's_order": {"agree": 63, "disagree": 12, "too_close_to_tell": 3}, "mean_difference": 0.663, "mean_absolute_difference_as_percent_of_the_mean_size": 25.3, "mean_absolute_difference_in_changes_between_members_as_percent_of_their_mean_size": 33.0}}}]}